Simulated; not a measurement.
{"material": "amorphous Hf₅₈Sr₄₂ oxide", "nominal_atomic_percent": {"Hf": 22.48, "O": 61.24, "Sr": 16.28}, "how_its_cells_were_made": "The learned potential PET-MAD-S 1.6 cooled 6 melts of about 98 atoms (starting temperature 4400 to 4500 K) at 97 to 99 K/ps, with its pressure corrected to DFT's, to 45% of their starting temperature, and then to 300 K in a few ps. VASP, in r²SCAN+rVV10 without spin, then relaxed each glass's atoms and volume at 0 K. Springs kept the hot anions from pairing. So fast a quench leaves more disorder than a real glass has, and the composition may really crystallise or unmix.", "cell": "Number 5 of 6. One cell's values scatter about the glass's.", "atoms_in_the_cell": {"Hf": 22, "O": 60, "Sr": 16}, "structure": {"method": "A learned potential's quench, last relaxed in r²SCAN+rVV10 by our DFT code.", "cubic_cell_side_angstrom": 11.349, "positions_angstrom": {"Hf": [[2.25, 10.53, 9.78], [0.26, 1.7, 9.17], [7.99, 1.84, 8.63], [7.23, 7.91, 6.75], [1.29, 4.46, 7.08], [3.82, 10.68, 1.52], [4.18, 1.7, 7.82], [6.89, 1.86, 5.88], [2.0, 9.4, 3.67], [4.43, 4.57, 5.27], [7.71, 8.97, 0.96], [3.66, 4.16, 1.67], [6.55, 0.08, 2.83], [1.08, 4.82, 11.18], [3.76, 4.78, 9.16], [3.59, 7.46, 6.95], [10.07, 4.17, 1.94], [1.65, 10.45, 6.6], [6.55, 3.64, 2.82], [5.0, 7.26, 3.46], [1.34, 7.42, 9.19], [6.6, 4.73, 8.34]], "O": [[7.74, 6.31, 7.88], [3.4, 6.81, 9.0], [5.98, 5.31, 4.07], [6.71, 8.25, 10.74], [7.53, 3.43, 7.09], [4.58, 11.21, 3.44], [6.3, 7.4, 1.98], [5.28, 8.44, 7.42], [2.38, 4.06, 5.34], [9.75, 1.12, 9.36], [8.95, 7.51, 1.42], [1.38, 11.07, 4.66], [3.76, 8.76, 2.76], [10.48, 5.02, 3.62], [6.84, 1.79, 1.91], [1.5, 4.1, 1.77], [8.17, 10.33, 2.58], [2.41, 9.07, 8.11], [7.19, 0.85, 10.11], [4.81, 5.35, 7.16], [5.88, 10.46, 1.15], [0.63, 8.06, 3.53], [8.68, 1.23, 6.7], [10.87, 5.13, 6.47], [5.56, 4.14, 1.07], [3.93, 0.5, 9.39], [8.77, 7.96, 5.49], [4.94, 2.68, 5.93], [11.13, 9.83, 6.67], [0.43, 2.99, 10.64], [3.54, 1.32, 1.3], [3.37, 0.42, 6.46], [2.84, 8.99, 5.58], [3.6, 9.72, 11.07], [6.91, 0.15, 4.82], [6.12, 0.93, 7.6], [5.19, 3.2, 8.91], [7.83, 9.56, 7.56], [6.14, 8.1, 4.88], [8.13, 4.59, 2.05], [1.81, 10.45, 1.97], [10.47, 5.18, 0.24], [3.66, 5.98, 2.27], [7.64, 2.92, 4.35], [1.36, 0.31, 8.18], [1.78, 6.51, 6.98], [4.41, 3.38, 3.4], [10.81, 7.36, 8.58], [3.17, 4.28, 11.01], [9.18, 9.87, 11.3], [2.81, 3.28, 8.02], [5.54, 5.55, 9.88], [1.49, 6.81, 11.18], [0.02, 2.9, 7.59], [0.8, 9.14, 10.13], [10.25, 2.25, 2.05], [0.99, 0.4, 10.68], [1.26, 5.15, 9.12], [7.97, 3.75, 9.59], [3.72, 6.51, 5.03]], "Sr": [[9.82, 3.26, 5.51], [7.43, 5.84, 0.08], [3.07, 1.58, 4.39], [5.09, 10.24, 5.72], [8.28, 6.68, 3.55], [9.1, 10.44, 5.41], [1.47, 5.77, 3.71], [9.94, 9.69, 8.96], [8.93, 0.82, 0.49], [1.1, 1.5, 1.33], [5.35, 1.99, 11.09], [5.99, 10.12, 9.34], [4.39, 7.41, 0.01], [9.93, 5.16, 8.78], [11.01, 7.48, 6.07], [11.17, 8.45, 0.95]]}}, "density": {"method": "The volume that VASP's r²SCAN+rVV10 gave after the learned potential's quench.", "known_error": "It was 4% from the measured density (root mean square) in 45 oxide glasses and dense films.", "g_per_cm3": 7.14}, "thermal_conductivity": {"method": "Calculated by the harmonic theory of Allen and Feldman, in r²SCAN+rVV10 without spin, by our plane-wave PAW DFT code. That relaxed the cell's atoms again at its volume, to 0.003 eV/Å, and found its force constants by perturbation theory, at 500 eV and Γ. They were interpolated to 4×4×4 wavevectors, with the long-ranged forces of the Born charges. A mode's diffusivity sums its couplings to the others by the heat flux, and we gave that sum's delta function a Gaussian's standard deviation of 0.96 meV, which is four spacings of the lower half of the modes. The modes have Bose–Einstein statistics, and the structure is frozen at every temperature. Anharmonicity, the long free paths of sound waves, any electrons' heat and a film's interfaces are left out.", "known_error": "It usually reads low, and it failed its check on films. For about 55 bulk oxide glasses at room temperature, it gave a median 0.8 of the measured value, and 0.65 to 1.1 for eight in ten. About a quarter of those were measured as diffusivities, which we multiplied by our own heat capacities. For 19 oxide and nitride films the median was 0.8 too, but that range was 0.5 to 1.6, and it predicted the changes between one laboratory's films no better than assuming none. In–Zn and In–Ga–Zn oxides read 0.45 to 0.75, and no oxide of Hf or Zr could be checked. Other temperatures are nearly unchecked, and the cold values can be much lower still, as Si₃N₄'s was at 100 K.", "at_300_k_w_per_m_k": 0.65, "along_x_y_and_z_at_300_k_w_per_m_k": [0.606, 0.67, 0.674], "by_temperature_w_per_m_k": {"100 K": 0.366, "150 K": 0.476, "200 K": 0.556, "250 K": 0.611, "300 K": 0.65, "400 K": 0.697, "500 K": 0.723, "600 K": 0.738}}, "dielectric_response": {"method": "Perturbation theory in r²SCAN+rVV10 by our DFT code, on a shifted 2×2×2 mesh, with the ions' part from the harmonic modes at Γ. One soft mode can dominate that part in a cell.", "known_error": "These weren't themselves checked against measurements. In 356 oxide cells both constants were a median 2% above those of a method in VASP, whose static constant erred by about 25% against measured oxides. That one was 1.6 to 1.8 times too high for five of nine films with much La or Zr, and only 0.4 to 0.6 of the four highest measured constants, those of Nb₂O₅, SrTa₂O₆, LaLuO₃ and a bismuth borate.", "electronic_dielectric_constant": 3.67, "static_dielectric_constant": 14.4, "mean_born_charges_e": {"Hf": 4.53, "O": -2.34, "Sr": 2.54}}, "run_times": ["r²SCAN+rVV10 relaxation, perturbation theory with a field and Allen–Feldman sums in our DFT code (98 atoms): 896 s on 16 vCPUs (AMD EPYC)."]}